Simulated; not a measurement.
{"formula": "BaAlNbO5", "space_group": "C2/c", "property": "point defect", "of": {"defect": "Ba vacancy"}, "method": {"name": "r²SCAN supercell at one k-point, searched from several starting structures in PBEsol, corrected for its size, and set against HSE06's band edges", "program": "VASP 6.6.1, with our DFT code for the band edges and the permittivity, and pydefect 0.10.1 for the correction", "known_error": "This sort of defect wasn't checked systematically, but donors' levels deeper than 0.1 eV were 0.4 eV from measured ones on average, and anion vacancies' 0.6 eV, and localised holes were up to 0.8 eV too deep; formation energies were 0.5 eV off for Schottky and Frenkel pairs, nearly all in halides, and a like calculation of neutral oxygen vacancies was 0.8 eV off."}, "notes": ["Charges from +2 to −2 were calculated, in a supercell of 80 atoms whose images lie 10.6 Å apart. There, at one mean-value k-point, away from Γ, VASP relaxed 41 defect structures with PBEsol, and then, with r²SCAN, the best at each charge that the defect held. A relaxation stops, often at its first step in the second functional, once it is predicted to gain under 4 meV more in the first or 8 meV in the second, and that gain is counted. One that runs out of steps may have up to 50 meV left. The size correction (after Kumagai and Oba) uses a static permittivity of 13 to 146 by axis.", "Its structure at a charge of 0 isn't described here, and may differ by bonds that are broken or made. Only the nearest neighbours are listed, so longer bonds may be left out. In such a compound of Nb, HSE06's gap may be too wide as well as too narrow, and the levels' depths err with it. The edges' error also passes into the formation energies of charged states, and of those with a shallow or localised carrier.", "The remaining notes are on the crystal's structure and ground state.", "In a wide-gap oxide of Ti, V, Nb, Ta, Mo or W, the gap in r²SCAN is typically 0 to 15% below the measured edge of absorption, by our tests."], "caution": "Some of these results are doubtful; see the notes after them.", "values": {"host_band_gap_eV": 4.48, "stable_charges": null, "transition_levels": [{"charges": "+1/0", "above_valence_band_eV": null, "below_conduction_band_eV": null}, {"charges": "0/-1", "above_valence_band_eV": null, "below_conduction_band_eV": null}, {"charges": "-1/-2", "above_valence_band_eV": 1.53, "below_conduction_band_eV": 2.95, "kind": "hole localised at the defect"}], "formation_energy_with_fermi_level_at_valence_band_top_eV": {"+2": null, "+1": 2.08, "0": null, "-1": 4.58, "-2": 6.11}, "formation_energy_with_fermi_level_in_mid_gap_eV": 1.63, "growth_for_these_energies": {"favours_the_defect": "most", "chemical_potentials_from_elements_at_0_K_eV": {"Ba": -5.86}, "in_equilibrium_with": ["the phases into which the crystal would decompose, in its place", "O₂ gas at 1000 K and 1 bar", "solid BaNb₂O₆ from the Materials Project", "solid Ba₅Nb₄O₁₅ from the Materials Project"]}, "opposite_growth": {"chemical_potentials_from_elements_at_0_K_eV": {"Ba": -3.16}, "in_equilibrium_with": ["the phases into which the crystal would decompose, in its place", "solid BaNb₂O₆ from the Materials Project", "solid Ba₉Nb₁₀O₃₀ from the Materials Project"], "adds_to_formation_energy_eV": 2.7}, "unpaired_electrons": {"+1": 1, "0": 0, "-1": 1, "-2": 0}, "capture_of_a_carrier": {"charge_before": -1, "captures": "electron", "zero_phonon_line_eV": 2.95, "relaxation_energy_eV": 1.26, "mean_phonon_energy_meV": 55, "huang_rhys_factor": 22.7, "classical_barrier_to_nonradiative_capture_eV": 0.57, "emission_peak_if_radiative_eV": 1.69, "emission_width_at_300_K_eV": 0.7}}, "structure": {"cell": {"a": 7.042, "b": 9.358, "c": 7.524, "beta": 114.39}, "sites": [["Ba", "4e", 0, 0.3321, 0.25], ["Al", "4e", 0, 0.6898, 0.25], ["Nb", "4a", 0, 0, 0], ["O", "4e", 0, 0.0556, 0.25], ["O", "8f", 0.0856, 0.1989, 0.605], ["O", "8f", 0.204, 0.4281, 0.8987]], "relaxed_in": "r²SCAN", "starting_structure": "a guess, made by putting other elements into a known structure and scaling its cell"}, "ground_state": {"method": "r²SCAN", "program": "our DFT code", "energy_above_hull_meV_per_atom": 56, "magnetic_order": "none"}, "notes_on_the_results": {"notes": ["Aligned by the mean electrostatic potential, HSE06's valence-band top lies 0.74 eV below r²SCAN's, and its conduction-band bottom 0.32 eV above r²SCAN's, whose gap is 3.41 eV with the supercell's settings. Unless it is said below, a deep level stays put while those edges move, so its depth changes by that edge's shift.", "At the level (−1/−2) the hole is localised on a single O (one with 1 Al, 1 Ba and 1 Nb neighbours). Its energy is taken from the orbital that it empties, in the distorted cell with that orbital filled, since r²SCAN would spread it out, and moves with the valence-band top from r²SCAN to HSE06.", "At a charge of −2, its 7 nearest O (at first 2.59 to 2.78 Å away) move by up to 0.1 Å outwards and 0.1 Å inwards. At a charge of +1, with one unpaired electron and 96% of the atoms' spin on two O, one O atom nearby moves 1.5 Å, and then has 1 O at 1.37 Å. At a charge of −1 the defect has the localised hole. 76% of its orbital is on one O, with 12% on another O nearby. The first O's bond to Al, of 1.77 Å, lengthens by 0.06 Å, its bond to Nb, of 2.13 Å, lengthens by 0.37 Å, and its bond to Ba, of 2.64 Å, lengthens by 0.09 Å. The O moves 0.26 Å relative to those neighbours.", "At a charge of +2 it or the atoms near it can rearrange, but the best such structure that was found didn't come out stable: one O atom nearby moves 2.1 Å, and then has 1 O at 1.49 Å, while one other O atom moves 2.1 Å, and 4 atoms have between them formed 2 O–O bonds of 1.49 Å.", "These energies put the crystal 56 meV per atom above its competing phases of other formulas, so it is taken as level with them, which narrows the chemical potentials' range or fixes them.", "At a charge of −1 the defect can capture an electron from the conduction-band bottom, which frees 2.95 eV. The atoms then move, by 4.2 amu^½ Å in mass-weighted distance, and give 1.26 eV to phonons, so the emission peaks at 1.69 eV. Of that relaxation, 0.35 eV is the correction for the cell's size, mostly for the ions' polarisation beyond it. The motion and its forces are only those within the cell. By the forces that set off that motion, the phonons' mean energy is 55 meV, and so the Huang–Rhys factor is 23. That makes the band 0.62 eV wide at half its height in the cold, and 0.70 eV at 300 K. The two states' parabolas cross 0.57 eV up, which is the classical barrier to capture without light. Any error in HSE06's gap passes into these energies. Stiff modes rule the phonons' mean energy, so the Huang–Rhys factor is a lower bound. The electron is taken from its band's edge, though by this method it first traps itself in this crystal, by 0.44 eV, which would lower the zero-phonon line by as much. In our tests in GaN, this method's emission peaks were 0.15 to 0.9 eV too low.", "At a charge of +2 at least one starting structure didn't settle, or rearranged the whole cell, and is left out. At a charge of 0 or above, the vacancy's holes can bond the anions around it in many ways. So further starting structures brought those anions together, or moved one towards the empty site. The most promising new structures, if any, were also relaxed in r²SCAN, and count where it finds them clearly lower. A still lower one isn't ruled out.", "Where this defect's charge is +2 or +1, an atom has left its site, or a carrier lies some way off, so the defect has no clear centre. The size correction's point charge is then put at whichever of several places, among the defect's parts, makes the correction largest. One point charge describes so extended a defect only roughly, so those energies and their levels are less sure.", "The closed shell at a charge of 0 came out unstable beside a stable open one, from whose structure it wasn't started. So a lower form or spin of it may have been missed, and its energy and levels aren't settled. By this method a hole also traps itself in the perfect crystal, by 0.91 eV, so no more than the rest of its depth binds it to the defect.", "These numbers aren't settled, and are only for information. The charges that came out stable are +1, −1 and −2. With the Fermi level at the valence-band top, the formation energy came out at 4.01 eV at a charge of 0. Counted from the valence-band top, the runs put the level (+1/−1) at 1.25 eV.", "O₂ is taken as no richer than at 1000 K and 1 bar, and all else is at 0 K. With the Fermi level less than 1.43 eV below the conduction-band bottom its energy is below zero, so it would form until it had pushed the Fermi level back. No growth is in equilibrium with so unstable a crystal. Its own atoms' chemical potentials are on average 0.06 eV higher than those that are used, and one element's may be many times that, which would shift the formation energies, but not the levels.", "Separate calculations, on this crystal or similar ones, suggest that, at a charge of +2, the vacancy may have a lower structure than this search found, in which an atom of another element has left its own site for the empty one. So the values that this is estimated to change most aren't given, and others may be off by some tenths of an eV. The other values and notes are for the structures that were found, which may persist behind a barrier that wasn't calculated.", "At one or more charges, the potentials at the distant atoms, on which the correction for the supercell's size is aligned, disagree among themselves. So that correction is unusually uncertain there, and the values that it's likeliest to spoil aren't given."]}, "run_times": {"this_property": ["Our DFT code, r²SCAN single point (16 atoms, 45 k-points): 12 s on 4 vCPUs (Intel Xeon).", "Our DFT code, HSE06 single point with band energies (16 atoms, 24 k-points, bands at 5 k-points): 64 s on 16 vCPUs (Intel Xeon).", "Our DFT code, r²SCAN single point with band energies (16 atoms, 84 k-points, bands at 4 k-points): 24 s on 4 vCPUs (Intel Xeon).", "Our DFT code, r²SCAN DFPT Γ-point phonons, permittivity and Born charges with their ground state (16 atoms, 45 k-points, further k-points of its own for the field's response): 67 s on 16 vCPUs (Intel Xeon).", "Our DFT code, r²SCAN DFPT Γ-point phonons with their ground state (16 atoms, 160 k-points): 63 s on 16 vCPUs (Intel Xeon).", "pydefect, finite-size charge corrections, 42 runs: 2 to 8 s each on 4 vCPUs (AMD EPYC), summing to 2.1 min.", "Its runs, timed or not, include those on the perfect crystal, and any on an element, but not those behind its hull of competing phases."]}}